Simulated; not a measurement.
{"formula": "AcCrO4", "space_group": "I4_1/amd", "property": "altermagnetism and spin splitting", "method": {"name": "r²SCAN+U (U = 1 eV on Cr)", "program": "dft", "known_error": "Its classing of a given order agreed with a second analysis for all 137 antiferromagnets in our tests, so it is as sure as the calculated order and structure."}, "notes": ["The values leave out spin–orbit coupling.", "The remaining notes are on the crystal's structure and ground state.", "r²SCAN+U can choose the wrong magnetic order, or give one to a crystal that really has none."], "values": {"is_altermagnet": false, "largest_spin_moment_within_a_sphere_μB": 0.76}, "structure": {"origin_choice": 2, "cell": {"a": 7.609, "c": 6.675}, "sites": [["Cr", "4a", 0, 0.75, 0.125], ["Ac", "4b", 0, 0.25, 0.375], ["O", "16h", 0, 0.0786, 0.7112]], "relaxed_in": "r²SCAN+U (U = 1 eV on Cr)", "starting_structure": "a calculated one from the Open Quantum Materials Database"}, "ground_state": {"method": "r²SCAN+U", "program": "dft", "energy_above_hull_meV_per_atom": 34, "magnetic_order": "antiferromagnetic"}, "notes_on_the_results": {"notes": ["In the calculated order, spins are opposed in all of the Cr–Cr pairs at 4.15 Å. The real crystal's pattern can be another.", "It isn't an altermagnet, since an inversion takes one spin's atoms to the other's, which makes the two spins' bands the same at every k-point. None of the orders that were searched is one.", "The remaining notes are on the crystal's structure and ground state.", "The crystal lies 34 meV per atom above another structure of this formula, one built by analogy with a form of LaCrO₄, in space group P2_1/c.", "In our tests on oxides of tetravalent or pentavalent Cr, so narrow a gap in r²SCAN with a U was typically a quarter of HSE06's. So it may be several times too narrow, though the only one that we could set against measurement was too wide."]}}